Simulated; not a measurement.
{"formula": "ZrNb2C2", "space_group": "Immm", "property": "optical response and colour of a metal", "method": {"name": "r²SCAN", "program": "dft", "known_error": "In our tests on 21 metals, its reflectance near 633 nm missed the measured one by 4 percentage points in the median, but by 19 to 28 in copper, TiN and AuAl₂, and in an earlier test by 38 in VN."}, "notes": ["The spectrum is that of independent particles, without local fields or spin–orbit coupling. The free electrons' damping isn't calculated, but taken as 0.1 eV. The transitions between bands are smeared by 0.1 eV, and their lifetimes, which would smooth peaks and dips, are left out.", "A reflectance is a flat surface's at normal incidence, and the colour is that of its mirror reflection in daylight. They and ε are means over polarisations. The film is free-standing and has that mean ε, and the sunlight is AM1.5G. The sphere is far smaller than the wavelength, and a value for a range is a mean over photon energy.", "The lowest plasmon is taken as the first energy at which ε₁ rises through zero with an ε₂ under 2, or under 5 if that zero is sharp. The strongest peak of energy loss can lie far higher. Over 8 eV ε₁ often grazes zero, so the plasmon can be many eV wide, and another zero could have counted. Its energy hasn't been tested against measurement."], "structure": {"cell": {"a": 3.249, "b": 4.37, "c": 9.975}, "sites": [["Zr", "2a", 0, 0, 0], ["Nb", "4i", 0, 0, 0.3136], ["C", "4j", 0.5, 0, 0.1678]], "relaxed_in": "r²SCAN", "starting_structure": "a calculated one from the Alexandria database"}, "values": {"unscreened_plasma_energy_of_free_electrons_eV": 4.1, "least_unscreened_plasma_energy_over_polarisations_eV": 2.59, "polarisation_of_plasmon_and_onset": "along a", "lowest_plasmon_eV": 18.25, "interband_onset_eV": null, "reflectance_percent": {"450 nm": 47, "550 nm": 47, "633 nm": 48, "650 nm": 48}, "permittivity_at_633_nm": {"ε1": 5.4, "ε2": 18}, "interband_ε2": {"0.5 eV": 40, "0.75 eV": 24, "1 eV": 23, "1.25 eV": 20, "1.5 eV": 18, "2 eV": 17, "3 eV": 13, "5 eV": 12}, "colour_CIELAB": {"L*": 74, "a*": 0, "b*": 0, "C*": 0}, "sunlight_absorbed_by_an_opaque_piece_percent": 48, "daylight_through_a_10_nm_film_percent": 26, "width_of_hyperbolic_range_eV": 0.0, "absorption_of_a_small_sphere_in_water_um2_per_um3": {"400 to 700 nm": 14, "700 to 1350 nm": 6.3}, "mean_interband_ε2_from_800_to_2500_nm": 23}, "ground_state": {"method": "r²SCAN", "program": "dft", "energy_above_hull_meV_per_atom": 19, "magnetic_order": "none"}, "notes_on_the_results": {"notes": ["The free electrons' plasma energy is 4.10 eV (4.9 along a, 4.5 along b and 2.6 along c). The plasmon is given for light polarised along a, where the crystal conducts best. That polarisation's ε₁ first rises through zero at 1.21 eV, but with an ε₂ of 18 that is too damped to count as a plasmon. The lowest zero that is sharp, or has little loss, is the plasmon at 18.25 eV.", "Up to 8 eV, the mean ε₂ of the transitions between bands has a local peak of 14 at 4.5 eV. For light polarised along a, the ε₂ of the transitions between bands is already over 1 at 0.3 eV, the lowest energy that is looked at, so no onset is given. A clear window, in which it stays under 1 just above the plasmon, is looked for only where the plasmon lies under 5 eV.", "At 633 nm, depending on the polarisation, it reflects 50% along a, 49% along b and 44% along c, a contrast of 6 points.", "The absorption of a small sphere of it in water has no strong, clear peak between 0.5 and 5 eV, but rises to 44 μm² per μm³ by 5 eV. The sphere's plasmon needs ε₁ near −3.5 and a small ε₂.", "From 5.57 eV to 6.39 eV, ε₁ is negative for one polarisation and positive for another, and that is the widest of several such stretches. But to count as hyperbolic it has to be larger in size than ε₂ in both, and no such range is 0.05 eV wide. Within that stretch it comes nearest at 5.94 eV, where ε is 1.1 + 9.1i along a, 0.37 + 11i along b and −1.1 + 9.1i along c."]}, "run_times": {"this_property": ["r²SCAN single point with independent-particle optics (5 atoms, 1,024 k-points, 38 empty bands): 3.7 min on 4 vCPUs (AMD EPYC)."]}}